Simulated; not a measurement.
{"what": "The passage of one Ir atom through monolayer 1H-TaS₂ with no defect.", "series": ["Metals through monolayer 1H-TaS₂ with no defect (the metal changes)", "Ir through openings in monolayer 1H-TaS₂ (the opening changes)", "Ir through sheets with no defect (the sheet changes)"], "method": "Plane-wave PAW DFT in our DFT code, with a smooth cutoff about 570 eV, Gaussian smearing of 0.1 eV, a dipole correction and a search for lower electronic states at each minimum and top. Structures, and every value that names no other method, are from rev-vdW-DF2 on a shifted 2×2 k-mesh, at its own lattice constant. The values of r²SCAN+rVV10, RPBE are single points at those structures, and not their own minima or saddles. RPBE has no dispersion. In our tests r²SCAN+rVV10 made cells of this sheet magnetic with no guest, which is probably false and makes that method's values noisy. Each value under energies includes the change that rev-vdW-DF2 gave on a shifted 4×4 k-mesh. The periodic cell is neutral, with one guest, and the sheet free-standing, with no substrate, metal film or field. Energies are static, with no zero-point or thermal terms, and with collinear spin and no spin–orbit coupling.", "search": "The learned potential PET-MAD-S 1.6 proposed the structures: it dropped the atom on up to ten spots of each face (or of one, where they're alike) and put it at 16 random places in the sheet, all within 2.5 Å of the cell's middle, and relaxed 14 ways through, of which 3 had their minima relaxed in DFT. The minima and tops given here were then relaxed in rev-vdW-DF2, with every atom free and the cell fixed, the tops by a climbing elastic band. The atom was also dropped on any of the usual sites that those lacked in rev-vdW-DF2 itself. The path is the lowest over all those hops, which may be joined through copies by symmetry. Hops that looked far lower than the highest weren't climbed. No path was tried on which the atom stays behind in place of one of the sheet's, so a lower route may exist.", "lab_check": "The barriers are unchecked, as we found no measured one for a metal's passage through a known opening. Against related measurements, mostly on supported sheets or bulk crystals, r²SCAN+rVV10 missed two of our marks. Taking a top under the free atom's energy plus 0.3 eV as passable, it gave 4 of 5 reported outcomes (3 of them inferred with DFT's help), but not the only one that was blocked, Au at bilayer silica. For K on graphene it gave a binding 46% (0.46 eV) stronger, and a height just over 7% lower, than those on graphite, against marks of 25% and 7%. It met our marks on 6 bond lengths in graphene's holes (1.2% off on average; 4 are EXAFS fits of N-doped carbon powders) and on adatoms' sites and magnetism (5 of 6 right, but not Co's site).", "known_errors": "The search can miss a lower path or minimum. A second one, with other random starts and twice the effort, moved 5 of 58 random cases' barriers by over 0.1 eV: one down by 0.4 eV (53%), and four up by 8 to 14%. Another learned potential led DFT to a barrier over 0.1 eV lower in 2 of 27 (by 4 to 5%), and to such a deeper minimum in 1 of 28 (by 7% of its binding). Cells about twice as large moved 10 barriers by 0.05 eV on average (1.5% of their mean, but 45% of the smallest), and their binding energies by up to 7%, though the cases that depend most on the k-mesh weren't among them. In 4 cases VASP, on the same structures, differed by up to 0.02 eV in the barrier (at most 8%) and up to 0.13 eV in the binding energy (29% of that one).", "definitions": "A minimum counts if the guest has pulled none of the sheet's atoms from its place, or else only where no other was found. A landing is the lowest such one that an atom dropped from that side relaxed into, which can lie within the sheet, or at which the proposed paths stopped at over 2.1 Å from the middle on that side, if the way from there has the same top. A barrier is the path's top over that landing, so it leaves out the energy to get away again afterwards. The binding energy is the free atom's and the empty sheet's, less that of the deepest minimum that counts, which needn't lie on the path. A height is over the sheet's middle plane, as that lies about the atom. The solid metal is fcc Ir.", "empty_sheet": {"cell": "Ta16S32", "unstrained_lattice_constant_A": 3.325, "faces_are_alike": true, "widest_straight_channel_radius_to_the_nuclei_A": 1.92, "cell_moment_muB": {"rev-vdW-DF2": 0.0, "r²SCAN+rVV10": 0.02, "RPBE": 0.05}, "work_function_of_the_upper_face_eV": 6.12}, "free_atom_moment_muB": {"rev-vdW-DF2": 3.0, "r²SCAN+rVV10": 3.0, "RPBE": 3.0}, "outcome": "A trap lies on the path, out of which the atom has to climb about 3.0 eV in rev-vdW-DF2, more than the barrier from above.", "energies": {"barrier_from_above_eV": {"rev-vdW-DF2": 2.2, "r²SCAN+rVV10": 2.44, "RPBE": 2.41}, "binding_energy_eV": {"rev-vdW-DF2": 6.46, "r²SCAN+rVV10": 5.97, "RPBE": 5.32}, "top_over_the_free_atom_eV": {"rev-vdW-DF2": -3.49, "r²SCAN+rVV10": -2.71, "RPBE": -2.07}, "top_over_the_deepest_minimum_eV": {"rev-vdW-DF2": 2.97, "r²SCAN+rVV10": 3.26, "RPBE": 3.25}, "deepest_minimum_over_the_solid_metal_eV": {"rev-vdW-DF2": 1.25}, "top_over_the_solid_metal_eV": {"rev-vdW-DF2": 4.22}}, "landing_from_above": {"nearest_neighbours_A": {"S": [2.25, 2.25, 2.25], "Ta": [2.66, 2.67, 2.68]}, "guest_hirshfeld_moment_muB": 0.0, "guest_bader_charge_e": -0.25, "largest_move_of_a_sheet_atom_A": 0.42, "cell_moment_muB": {"rev-vdW-DF2": 0.0, "r²SCAN+rVV10": 0.98, "RPBE": 0.0}, "work_function_of_the_upper_face_eV": 5.83}, "top_of_the_path": {"nearest_neighbours_A": {"S": [2.3, 2.31, 2.46, 2.47], "Ta": [2.32, 2.69, 2.73, 3.28]}, "guest_hirshfeld_moment_muB": 0.0, "guest_bader_charge_e": -0.1, "sheet_bonds_opened": ["S–Ta from 2.48 to 3.95 Å", "S–Ta from 2.48 to 3.70 Å", "S–Ta from 2.47 to 3.27 Å"], "sheet_bonds_made": ["S–Ta from 4.15 to 2.82 Å"], "largest_move_of_a_sheet_atom_A": 1.41, "cell_moment_muB": {"rev-vdW-DF2": 0.0, "r²SCAN+rVV10": 0.06, "RPBE": 0.0}, "work_function_of_the_upper_face_eV": 5.93, "energy_of_bending_the_sheet_alone_eV": 5.54}, "structures": {"about": "Cartesian positions in Å, from rev-vdW-DF2, of the guest and of 24 of the sheet's atoms about its way.", "cell": [[13.302, 0.0, 0.0], [-6.651, 11.52, 0.0], [0.0, 0.0, 17.0]], "empty": ["Ta 0.00 1.92 0.00", "S 1.66 0.96 1.57", "S 1.66 0.96 -1.57", "Ta -1.66 4.79 0.00", "S 0.00 3.84 1.57", "S 0.00 3.84 -1.57", "Ta 1.66 -0.96 0.00", "S 3.32 -1.92 1.56", "Ta 3.31 1.92 0.00", "Ta 1.65 4.79 0.00", "S 3.32 3.84 1.56", "S 3.32 3.84 -1.56", "S -4.99 0.96 1.57", "S -4.99 0.96 -1.57", "S -3.33 -1.92 1.57", "S -3.33 -1.92 -1.57", "Ta -3.33 1.92 0.00", "S -1.66 0.96 1.57", "S -1.66 0.96 -1.57", "S -3.32 3.84 1.57", "S -3.32 3.84 -1.57", "Ta -1.67 -0.96 0.00", "S 0.00 -1.92 1.57", "S 0.00 -1.92 -1.57"], "landing_from_above": ["Ir -0.01 0.01 1.78", "Ta 0.00 2.04 0.05", "S 1.95 1.12 1.81", "S 1.62 0.93 -1.46", "Ta -1.66 4.79 -0.02", "S 0.00 3.90 1.59", "S 0.00 3.84 -1.59", "Ta 1.78 -1.03 0.07", "S 3.39 -1.95 1.61", "Ta 3.32 1.92 -0.02", "Ta 1.67 4.79 -0.01", "S 3.37 3.88 1.52", "S 3.30 3.82 -1.61", "S -5.05 0.98 1.51", "S -4.96 0.94 -1.60", "S -3.38 -1.95 1.59", "S -3.32 -1.92 -1.59", "Ta -3.32 1.92 -0.01", "S -1.96 1.13 1.82", "S -1.62 0.94 -1.46", "S -3.37 3.88 1.51", "S -3.30 3.83 -1.60", "Ta -1.76 -1.03 0.06", "S 0.00 -2.24 1.81", "S 0.00 -1.87 -1.47"], "top_of_the_path": ["Ir -1.03 2.26 -0.20", "Ta 1.25 2.10 -0.62", "S 1.78 0.96 1.37", "S 1.88 0.57 -2.16", "Ta -1.75 4.88 0.03", "S -0.01 3.78 1.44", "S -0.04 3.99 -1.66", "Ta 1.70 -1.02 -0.15", "S 3.28 -1.87 1.56", "Ta 3.79 1.95 0.12", "Ta 1.77 4.91 0.07", "S 3.35 3.87 1.68", "S 3.31 3.79 -1.55", "S -5.08 0.90 1.69", "S -5.16 0.91 -1.55", "S -3.33 -1.90 1.57", "S -3.42 -1.96 -1.53", "Ta -3.68 1.89 0.03", "S -1.89 0.95 1.50", "S -2.06 0.86 -1.71", "S -3.38 3.84 1.62", "S -3.42 3.85 -1.53", "Ta -1.77 -0.93 -0.07", "S 0.01 -1.77 1.47", "S -0.06 -1.90 -1.62"]}, "run_times": ["relaxation with rev-vdW-DF2 in our DFT code (3 atoms): 9 s on 8 vCPUs (AMD EPYC).", "starting structures, relaxed by the learned potential PET-MAD-S 1.6 (48 atoms): 29 s on 4 vCPUs (AMD EPYC).", "rev-vdW-DF2 relaxations in our DFT code, with searches for lower electronic states, 14 runs (48 to 49 atoms): 63 to 546 s each on 16 vCPUs (AMD EPYC).", "a search for resting places and paths, by the learned potential PET-MAD-S 1.6 (49 atoms): 1,122 s on 8 vCPUs (AMD EPYC).", "rev-vdW-DF2 climbing elastic band in our DFT code, with a search for lower electronic states at its top, 6 runs (49 atoms): 384 to 939 s each on 16 vCPUs (AMD EPYC).", "single points in our DFT code, with searches for lower electronic states, by rev-vdW-DF2, r²SCAN+rVV10, RPBE, 5 runs (1 to 49 atoms): 171 to 2,224 s each on 16 vCPUs (AMD EPYC).", "single points in our DFT code, with searches for lower electronic states, by rev-vdW-DF2 (48 atoms): 246 s on 16 vCPUs (AMD EPYC).", "rev-vdW-DF2 relaxation of the solid metal in our DFT code (1 atoms): 10 s on 8 vCPUs (AMD EPYC)."]}